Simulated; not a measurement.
{"formula": "Sc2S3", "space_group": "R-3", "property": "large polarons", "method": {"name": "r²SCAN, by Fröhlich's model and Feynman's solution of it, from the band masses, the Born charges and the vibrations at Γ", "program": "dft", "known_error": "In our tests on six simple semiconductors and halides, the electrons' coupling lay within 20% of the value that follows from measurements in five (listed by Devreese, arXiv:cond-mat/0004497) and was half of it in CuCl (whose measured phonon we took from memory), and holes, edges of d or f bands and compounds of Pb, Bi or Po weren't tested."}, "notes": ["Masses are in electron masses, at the polar phonons' energy from each band edge, and α is the Fröhlich coupling. The model leaves out short-range forces, which can trap a carrier whatever its α.", "Here k is in the reciprocal vectors of the cell that is given.", "The remaining notes are on the crystal's structure and ground state.", "The gap in r²SCAN is typically 20 to 30% too narrow, by our tests."], "caution": "The crystal's structure or ground state is in some doubt; see the notes after the results.", "structure": {"cell": {"a": 6.425, "c": 18.255}, "sites": [["Sc", "3a", 0, 0, 0], ["Sc", "3b", 0, 0, 0.5], ["Sc", "6c", 0, 0, 0.1816], ["S", "18f", 0.0121, 0.3202, 0.0884]], "relaxed_in": "r²SCAN", "starting_structure": "a calculated one from the Alexandria database"}, "values": {"electron_frohlich_coupling": null, "electron_polaron_binding_meV": null, "electron_polaron_mass_m_e": null, "hole_frohlich_coupling": 1.28, "hole_polaron_binding_meV": 61, "hole_polaron_mass_m_e": 0.87, "mean_longitudinal_polar_phonon_meV": 47}, "ground_state": {"method": "r²SCAN", "program": "dft", "energy_above_hull_meV_per_atom": 22, "magnetic_order": "none"}, "notes_on_the_results": {"notes": ["ε∞ is 6.95 and ε₀ is 18.8, and 1/ε∞ − 1/ε₀, as a mean over directions, is 0.0907. The longitudinal polar modes that screen most lie between 37 and 50 meV.", "Electrons, at the zone-boundary point k = (0, 0.5, 1): the conductivity mass is 1.2, and α uses ⟨√m⟩² = 1.9. Summed over the polar modes, α is 2.11, and with a mean phonon of 47 meV the length √(ħ/2mω) is 6.6 Å. The polaron is bound by 102 meV, and its mass is 2.6. With the band's anisotropy, the coupling adds to the polaron's mass, to first order, as α = 3.60 would in a round band. By direction and band, the masses run from about 0.43 to 47 or more, so one mass stands for them only roughly. Many carriers would lie further from the edge than the band was followed, so the conductivity mass and the polaron's mass are rough. The band is no ellipsoid, and by a rough estimate its warping could change the polaron's mass by over a fifth. None of these numbers for the electrons counts as a value, since in some directions their band turns back short of the energy at which its mass is fitted, so that the fitted masses jump from one direction to the next.", "Holes, at Γ: the conductivity mass is 0.67, and α uses ⟨√m⟩² = 0.67, over 2 bands. Summed over the polar modes, α is 1.28, and with a mean phonon of 47 meV the length √(ħ/2mω) is 11.0 Å. The polaron is bound by 61.0 meV, and its mass is 0.87. With the band's anisotropy, the coupling adds to the polaron's mass, to first order, as α = 1.46 would in a round band. By direction and band, the masses run from about 0.23 to 2.3 or more, so one mass stands for them only roughly.", "Each band within 0.12 eV of an edge is calculated out to 0.4 Å⁻¹ from it, and interpolated smoothly between the calculated directions. The conductivity mass is from the carriers' mean squared speed in those bands, by Boltzmann's weights. Their kT is set to two fifths of the phonons' energy, so that a parabolic band's current would be carried at that energy.", "For the coupling and the range of masses, a band is taken as a parabola in each direction, which understates α and the polaron's mass where it flattens further out. Where it doesn't reach the phonons' energy, the parabola is fitted where it comes nearest to that, and is rough. In the coupling, a split-off band counts by its Boltzmann factor at 300 K, or is left out if it's over 0.04 eV away and flat in some direction. A polaron's mass is the conductivity mass times the factor that Feynman's whole solution gives for the ellipsoid that best fits its band.", "The remaining notes are on the crystal's structure and ground state.", "The crystal lies 22 meV per atom above another structure of this formula, one from the Materials Project in space group Fddd."]}, "run_times": {"this_property": ["r²SCAN DFPT Γ-point phonons, permittivity and Born charges with their ground state (10 atoms, 81 k-points, further k-points of its own for the field's response): 25 s on 16 vCPUs (AMD EPYC).", "r²SCAN single point with band energies (10 atoms, 50 k-points, bands at 189 k-points): 9 s on 16 vCPUs (AMD EPYC).", "r²SCAN single point with band energies (10 atoms, 50 k-points, bands at 77 k-points): 16 s on 4 vCPUs (AMD EPYC).", "Together these used 10 vCPU-minutes."]}}